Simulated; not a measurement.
{"formula": "CuAu2Zn", "space_group": "P4/mmm", "property": "Bader charges", "method": {"name": "r²SCAN, with Bader's analysis of the density", "program": "our DFT code", "known_error": "In our tests on over 100 crystals, our DFT code's and VASP's mean charges of an element differed by 0.01 e in the median, and by about 0.3 e at most, in perchlorates, where our DFT code's match a calculation with all the electrons."}, "notes": ["A Bader charge is not an oxidation state: in a salt it's usually smaller, and in an alloy it also counts how the atoms share the space.", "Our own script averages the atoms' charges, and gives any maximum of the density on a bond between two like atoms of a non-metal or metalloid to those atoms.", "Electrons between the atoms, as in an electride, count as an atom's unless the density has a maximum there.", "The values leave out spin–orbit coupling."], "structure": {"cell": {"a": 4.152, "c": 3.491}, "sites": [["Cu", "1a", 0, 0, 0], ["Au", "2e", 0, 0.5, 0.5], ["Zn", "1c", 0.5, 0.5, 0]], "relaxed_in": "r²SCAN", "starting_structure": "a calculated one from the Open Quantum Materials Database"}, "values": {"mean_charges_e": {"Cu": 0.34, "Au": -0.49, "Zn": 0.63}, "mean_basin_volumes_Å3": {"Cu": 11.3, "Au": 18.9, "Zn": 11.0}}, "ground_state": {"method": "r²SCAN", "program": "our DFT code", "energy_above_hull_meV_per_atom": 0, "magnetic_order": "none"}, "run_times": {"this_property": ["Our DFT code, r²SCAN single point with Bader charges (4 atoms, 3,328 k-points): 22 s on 4 vCPUs (AMD EPYC)."]}}